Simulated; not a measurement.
{"formula": "Mg4PtGa3", "space_group": "Pmm2", "property": "plasma frequency and Fermi velocity", "method": {"name": "r²SCAN", "program": "The DFT code and BoltzTraP2 26.3.1", "known_error": "In our tests on 28 metals, its plasma frequencies missed the measured ones by 13% in the median and were mostly too high, most of all in the magnets Fe and FeSn, at 1.7 and 2.6 times the measured."}, "notes": ["BoltzTraP2 interpolated the bands from 1595 irreducible k-points. The sums over the Fermi surface are at 300 K, without spin–orbit coupling. The plasma frequency is Drude's, unscreened. All electrons are taken to have one mean free path λ, which isn't calculated. Correlations that make electrons heavier are left out."], "values": {"plasma_frequency_eV": 5.72, "rms_fermi_velocity_1e5_m_per_s": 8.78, "resistivity_times_mean_free_path_1e-16_ohm_m2": 14.3, "lowest_plasma_frequency_eV": 3.5, "highest_plasma_frequency_eV": 7.01, "resistivity_times_mean_free_path_along_best_axis_1e-16_ohm_m2": 10.9, "resistivity_times_mean_free_path_along_worst_axis_1e-16_ohm_m2": 29.9}, "structure": {"cell": {"a": 3.392, "b": 4.218, "c": 10.277}, "sites": [["Mg", "1a", 0, 0, 0], ["Mg", "1b", 0, 0.5, 0.3337], ["Mg", "1c", 0.5, 0, 0.5255], ["Mg", "1d", 0.5, 0.5, 0.8254], ["Pt", "1a", 0, 0, 0.7377], ["Ga", "1b", 0, 0.5, 0.6031], ["Ga", "1c", 0.5, 0, 0.2477], ["Ga", "1d", 0.5, 0.5, 0.0998]], "relaxed_in": "r²SCAN", "starting_structure": "a calculated one from the Alexandria database"}, "ground_state": {"method": "r²SCAN", "program": "dft", "energy_above_hull_meV_per_atom": 72, "magnetic_order": "none"}, "notes_on_the_results": {"notes": ["The plasma frequency is 7.01 eV along a, 6.07 along b and 3.50 along c, with a root mean square of 5.72. On their own k-mesh, these sums have 0.30 states per eV and atom at the Fermi level.", "The resistivity times λ is 10.9 × 10⁻¹⁶ Ω m² along a, 11.9 along b and 29.9 along c, with a harmonic mean of 14.3."]}, "run_times": {"this_property": ["r²SCAN single point with band energies (8 atoms, 324 k-points, bands at 100 k-points): 25 s on 4 vCPUs (AMD EPYC).", "r²SCAN single point with band energies, 6 runs (8 atoms, 324 k-points): from 10 s (bands at 252 k-points) to 41 s (bands at 1,595 k-points) on 16 vCPUs (AMD EPYC), summing to 1.8 min.", "BoltzTraP2, band interpolation and Boltzmann transport, 4 runs (8 atoms, 6 bands): from 9 s (252 irreducible k-points) to 24 s (1,595 irreducible k-points) on 4 vCPUs (AMD EPYC), summing to 53 s.", "Together these used 34 vCPU-minutes."]}}